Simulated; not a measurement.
{"material": "monolayer MoTe₂ on CoSi₂(111)", "family": "contacts to monolayer semiconductors", "design": {"channel": "MoTe2", "contact": "CoSi2", "face": null}, "system": "monolayer MoTe₂ on CoSi₂(111)", "channel": "MoTe₂", "contact": "CoSi₂", "contact_structure": "fluorite", "contact_face": "(111)", "method": "One unstrained sheet on a slab of the contact, relaxed in r²SCAN+rVV10 by our DFT code, with 0.1 eV of Gaussian smearing, from a structure that the learned potential PET-MAD had chosen and relaxed. The free sheet's HSE06 band edges, with spin–orbit shifts from r²SCAN in VASP, are placed by the electrostatic potential at the sheet's innermost atoms. The values are the cells' weighted mean.", "check_against_measurements": {"summary": "Against published spectra of 18 monolayers on clean conductors (such as those of Bruix et al.), hole barriers were 0.20 eV off (root mean square, and 0.64 at worst), and the change from one channel to another 0.13 eV off, while three monolayer transistors' electron barriers (Xing et al. and Liu et al.) were 0.16 to 0.63 eV under the calculated ones. The change from one contact to another is much less sure: in those spectra it was 0.23 eV off, no better than predicting no change (0.20), and in devices, mostly of thicker flakes that were calculated as one sheet, it was 0.34 eV off against 0.42, a gain that rests on one laboratory's series, with only 5 of 14 large calculated changes measured at half their size or more. One more measured contact gave no result, as its relaxation didn't settle. A later comparison, with one spectrum each of MoSSe, WSSe, PtTe₂, phosphorene, arsenene and PbI₂ (such as that of Sakano et al.), was worse: their hole barriers were 0.38 eV off (0.73 for phosphorene), and a change of channel 0.41 eV, against 0.73 for predicting none. Beyond those, only the dichalcogenides of Mo and W, PtSe₂, InSe and GaSe were compared. The other properties, the metallic compounds and most of the other contacts weren't.", "properties": {"electron barrier": {"bar": "missed, with an error of 0.23 eV in a change of contact in spectra, against 0.20 for predicting no change, though it met the bar in devices and, over all the spectra, for a change of channel", "least_change_taken_as_resolved": "0.45 eV"}, "hole barrier": {"bar": "missed, with an error of 0.23 eV in a change of contact in spectra, against 0.20 for predicting no change, though it met the bar in devices and, over all the spectra, for a change of channel", "least_change_taken_as_resolved": "0.45 eV"}}, "failed": {"a barrier's change between two contacts, against spectra": "an error in a change of 0.23 eV, against a bar of 0.40 and 0.20 for predicting no change, though it beat that against devices"}}, "limits": "This is an ideal, clean and static contact to an undoped sheet, unlike a metal that is evaporated straight onto one. The free sheet's edges are moved rigidly, which leaves out the contact's screening of the gap and the mixing of their states. Barriers read from transistors can be far lower. Only pure Fe, Co and Ni have spin, and no charge density wave is looked for, though a contact's free top layer can relax into one. The sheet can shift one thin slab's work function by up to about 0.3 eV.", "definitions": "The electron barrier is the sheet's conduction edge less the Fermi level, and the hole barrier the Fermi level less its valence edge. The spacing is between the two facing planes of atoms. The work of separation parts the two without letting either relax.", "free_sheet": {"structure": "2H", "lattice_A": [3.539, 3.539], "ionisation_energy_eV": 5.079, "electron_affinity_eV": 3.703}, "values": {"electron_barrier_eV": 1.13, "hole_barrier_eV": 0.246, "work_function_of_slab_underside_eV": 5.283, "vacuum_level_change_on_adding_sheet_eV": -0.451, "rigid_work_of_separation_J_per_m2": 0.405, "spacing_between_outer_planes_A": 3.212}, "cells": [{"contact_thickness": "9 planes", "contact_strains": [-0.0184, -0.0184], "area_A2": 140.99, "weight": 0.5, "values": {"electron_barrier_eV": 1.222, "hole_barrier_eV": 0.154, "work_function_of_slab_underside_eV": 5.336, "vacuum_level_change_on_adding_sheet_eV": -0.408, "rigid_work_of_separation_J_per_m2": 0.382, "spacing_between_outer_planes_A": 3.266}, "largest_force_eV_per_A": 0.023, "structure_from_learned_potential": {"cell_A": [[-3.539, 12.259, 0.0], [-8.847, -9.194, 0.0], [0.0, 0.0, 28.505]], "symbols": ["Mo", "Te", "Te", "Mo", "Te", "Te", "Mo", "Te", "Te", "Mo", "Te", "Te", "Mo", "Te", "Te", "Mo", "Te", "Te", "Mo", "Te", "Te", "Mo", "Te", "Te", "Mo", "Te", "Te", "Mo", "Te", "Te", "Mo", "Te", "Te", "Mo", "Te", "Te", "Mo", "Te", "Te", "Si", "Si", "Si", "Si", "Si", "Si", "Si", "Si", "Si", "Si", "Si", "Si", "Co", "Co", "Co", "Co", "Co", "Co", "Co", "Co", "Co", "Co", "Co", "Co", "Si", "Si", "Si", "Si", "Si", "Si", "Si", "Si", "Si", "Si", "Si", "Si", "Si", "Si", "Si", "Si", "Si", "Si", "Si", "Si", "Si", "Si", "Si", "Si", "Co", "Co", "Co", "Co", "Co", "Co", "Co", "Co", "Co", "Co", "Co", "Co", "Si", "Si", "Si", "Si", "Si", "Si", "Si", "Si", "Si", "Si", "Si", "Si", "Si", "Si", "Si", "Si", "Si", "Si", "Si", "Si", "Si", "Si", "Si", "Si", "Co", "Co", "Co", "Co", "Co", "Co", "Co", "Co", "Co", "Co", "Co", "Co", "Si", "Si", "Si", "Si", "Si", "Si", "Si", "Si", "Si", "Si", "Si", "Si"], "positions_A": [[-18.035, -4.548, 19.712], [-18.033, -2.506, 21.503], [-18.02, -2.506, 17.913], [-19.8, -1.485, 19.697], [-19.8, 0.558, 21.485], [-19.787, 0.556, 17.888], [-21.569, 1.578, 19.681], [-21.571, 3.615, 21.485], [-21.571, 3.629, 17.887], [-16.256, -1.487, 19.715], [-16.257, 0.559, 21.498], [-16.245, 0.554, 17.904], [-18.024, 1.578, 19.695], [-18.032, 3.617, 21.492], [-18.026, 3.622, 17.891], [-19.802, 4.642, 19.696], [-19.803, 6.678, 21.502], [-19.805, 6.692, 17.911], [-14.485, 1.581, 19.702], [-14.49, 3.618, 21.499], [-14.49, 3.619, 17.89], [-16.26, 4.635, 19.701], [-16.257, 6.677, 21.499], [-16.266, 6.673, 17.901], [-18.032, 7.702, 19.714], [-18.024, 9.746, 21.505], [-18.031, 9.74, 17.913], [-10.956, 1.583, 19.694], [-10.958, 3.618, 21.497], [-10.959, 3.631, 17.899], [-12.729, 4.645, 19.7], [-12.722, 6.685, 21.492], [-12.72, 6.682, 17.891], [-14.495, 7.701, 19.696], [-14.485, 9.746, 21.486], [-14.496, 9.741, 17.889], [-16.26, 10.769, 19.7], [-16.256, 12.811, 21.493], [-16.261, 12.812, 17.893], [-0.001, -0.009, 14.58], [-1.765, 6.129, 14.586], [-2.648, 2.556, 14.578], [-3.546, -1.019, 14.579], [-4.43, -4.596, 14.563], [-4.424, 8.685, 14.577], [-5.302, 5.108, 14.564], [-6.192, 1.528, 14.578], [-7.082, -2.043, 14.586], [-7.965, -5.623, 14.579], [-8.847, 4.076, 14.566], [-9.733, 0.504, 14.586], [-4.126, 1.023, 13.926], [-5.903, 7.155, 13.918], [-6.774, 3.571, 13.918], [-7.666, -0.006, 13.931], [-8.555, -3.582, 13.929], [-5.025, -2.556, 13.921], [-5.902, -6.142, 13.918], [-10.319, 2.54, 13.922], [-11.208, -1.021, 13.929], [-3.237, 4.601, 13.92], [-9.435, -7.161, 13.925], [-1.482, -1.534, 13.926], [-2.065, 0.508, 13.098], [-3.832, 6.643, 13.101], [-4.709, 3.063, 13.099], [-5.603, -0.51, 13.1], [-6.494, -4.093, 13.101], [-2.956, -3.061, 13.099], [-7.372, 5.614, 13.101], [-8.253, 2.035, 13.101], [-9.142, -1.536, 13.102], [-1.176, 4.08, 13.099], [-7.376, -7.674, 13.099], [-11.801, 1.018, 13.099], [-10.322, 2.554, 11.623], [-8.552, -3.576, 11.623], [-9.437, -7.151, 11.623], [-5.013, 10.726, 11.623], [-5.898, 7.151, 11.623], [-11.206, -1.022, 11.623], [-3.244, 4.597, 11.623], [-4.129, 1.022, 11.623], [-5.013, -2.554, 11.623], [-5.898, -6.129, 11.623], [-6.783, 3.576, 11.623], [-7.667, 0.0, 11.623], [-2.064, 0.511, 10.796], [-3.834, 6.64, 10.796], [-4.718, 3.065, 10.796], [-5.603, -0.511, 10.796], [-6.488, -4.086, 10.796], [-2.949, -3.065, 10.796], [-7.372, 5.619, 10.796], [-8.257, 2.043, 10.796], [-9.142, -1.532, 10.796], [-1.18, 4.086, 10.796], [-7.372, -7.662, 10.796], [-11.796, 1.022, 10.796], [0.0, 0.0, 9.969], [-1.769, 6.129, 9.969], [-2.654, 2.554, 9.969], [-3.539, -1.022, 9.969], [-4.424, -4.597, 9.969], [-4.424, 8.683, 9.969], [-5.308, 5.108, 9.969], [-6.193, 1.532, 9.969], [-7.078, -2.043, 9.969], [-7.962, -5.619, 9.969], [-8.847, 4.086, 9.969], [-9.732, 0.511, 9.969], [-8.257, 2.043, 8.484], [-6.488, -4.086, 8.484], [-10.911, 4.597, 8.484], [-2.949, 10.216, 8.484], [-3.834, 6.64, 8.484], [-9.142, -1.532, 8.484], [-1.18, 4.086, 8.484], [-2.064, 0.511, 8.484], [-2.949, -3.065, 8.484], [-7.372, 5.619, 8.484], [-4.718, 3.065, 8.484], [-5.603, -0.511, 8.484], [0.0, 0.0, 7.652], [-1.769, 6.129, 7.652], [-2.654, 2.554, 7.652], [-3.539, -1.022, 7.652], [-4.424, -4.597, 7.652], [-4.424, 8.683, 7.652], [-5.308, 5.108, 7.652], [-6.193, 1.532, 7.652], [-7.078, -2.043, 7.652], [-7.962, -5.619, 7.652], [-8.847, 4.086, 7.652], [-9.732, 0.511, 7.652], [-10.322, 2.554, 7.0], [-8.552, -3.576, 7.0], [-9.437, -7.151, 7.0], [-5.013, 10.726, 7.0], [-5.898, 7.151, 7.0], [-11.206, -1.022, 7.0], [-3.244, 4.597, 7.0], [-4.129, 1.022, 7.0], [-5.013, -2.554, 7.0], [-5.898, -6.129, 7.0], [-6.783, 3.576, 7.0], [-7.667, 0.0, 7.0]]}, "structure_after_dft": {"cell_A": [[-3.539, 12.259, 0.0], [-8.847, -9.194, 0.0], [0.0, 0.0, 28.505]], "symbols": ["Mo", "Te", "Te", "Mo", "Te", "Te", "Mo", "Te", "Te", "Mo", "Te", "Te", "Mo", "Te", "Te", "Mo", "Te", "Te", "Mo", "Te", "Te", "Mo", "Te", "Te", "Mo", "Te", "Te", "Mo", "Te", "Te", "Mo", "Te", "Te", "Mo", "Te", "Te", "Mo", "Te", "Te", "Si", "Si", "Si", "Si", "Si", "Si", "Si", "Si", "Si", "Si", "Si", "Si", "Co", "Co", "Co", "Co", "Co", "Co", "Co", "Co", "Co", "Co", "Co", "Co", "Si", "Si", "Si", "Si", "Si", "Si", "Si", "Si", "Si", "Si", "Si", "Si", "Si", "Si", "Si", "Si", "Si", "Si", "Si", "Si", "Si", "Si", "Si", "Si", "Co", "Co", "Co", "Co", "Co", "Co", "Co", "Co", "Co", "Co", "Co", "Co", "Si", "Si", "Si", "Si", "Si", "Si", "Si", "Si", "Si", "Si", "Si", "Si", "Si", "Si", "Si", "Si", "Si", "Si", "Si", "Si", "Si", "Si", "Si", "Si", "Co", "Co", "Co", "Co", "Co", "Co", "Co", "Co", "Co", "Co", "Co", "Co", "Si", "Si", "Si", "Si", "Si", "Si", "Si", "Si", "Si", "Si", "Si", "Si"], "positions_A": [[-18.037, -4.549, 19.746], [-18.039, -2.504, 21.534], [-18.024, -2.51, 17.947], [-19.806, -1.492, 19.726], [-19.804, 0.558, 21.51], [-19.787, 0.549, 17.927], [-21.572, 1.574, 19.707], [-21.574, 3.615, 21.509], [-21.577, 3.633, 17.927], [-16.258, -1.489, 19.748], [-16.256, 0.56, 21.529], [-16.242, 0.546, 17.931], [-18.021, 1.57, 19.722], [-18.033, 3.611, 21.52], [-18.023, 3.615, 17.925], [-19.799, 4.639, 19.725], [-19.807, 6.674, 21.534], [-19.808, 6.693, 17.946], [-14.487, 1.581, 19.73], [-14.493, 3.618, 21.529], [-14.492, 3.618, 17.914], [-16.26, 4.631, 19.729], [-16.262, 6.672, 21.529], [-16.279, 6.668, 17.93], [-18.035, 7.698, 19.747], [-18.024, 9.747, 21.535], [-18.038, 9.739, 17.948], [-10.957, 1.588, 19.722], [-10.964, 3.622, 21.528], [-10.96, 3.64, 17.929], [-12.733, 4.642, 19.729], [-12.731, 6.686, 21.521], [-12.733, 6.677, 17.924], [-14.504, 7.696, 19.724], [-14.489, 9.746, 21.511], [-14.506, 9.734, 17.928], [-16.264, 10.772, 19.728], [-16.256, 12.816, 21.521], [-16.264, 12.82, 17.926], [-0.005, -0.007, 14.673], [-1.762, 6.137, 14.683], [-2.646, 2.553, 14.673], [-3.543, -1.013, 14.672], [-4.434, -4.586, 14.637], [-4.416, 8.698, 14.661], [-5.292, 5.108, 14.638], [-6.185, 1.519, 14.665], [-7.089, -2.04, 14.685], [-7.978, -5.621, 14.663], [-8.853, 4.07, 14.641], [-9.728, 0.502, 14.687], [-4.121, 1.031, 13.944], [-5.901, 7.162, 13.951], [-6.771, 3.572, 13.95], [-7.667, -0.002, 13.946], [-8.554, -3.577, 13.947], [-5.03, -2.543, 13.948], [-5.906, -6.14, 13.95], [-10.324, 2.534, 13.947], [-11.205, -1.018, 13.947], [-3.225, 4.605, 13.947], [-9.434, -7.163, 13.944], [-1.488, -1.528, 13.944], [-2.066, 0.511, 13.092], [-3.831, 6.645, 13.101], [-4.704, 3.068, 13.098], [-5.6, -0.502, 13.097], [-6.494, -4.089, 13.101], [-2.96, -3.054, 13.099], [-7.372, 5.617, 13.104], [-8.255, 2.039, 13.101], [-9.142, -1.533, 13.101], [-1.174, 4.077, 13.097], [-7.378, -7.676, 13.098], [-11.807, 1.022, 13.097], [-10.322, 2.554, 11.643], [-8.552, -3.576, 11.643], [-9.437, -7.151, 11.643], [-5.013, 10.726, 11.643], [-5.898, 7.151, 11.643], [-11.206, -1.022, 11.643], [-3.244, 4.597, 11.643], [-4.129, 1.022, 11.643], [-5.013, -2.554, 11.643], [-5.898, -6.129, 11.643], [-6.783, 3.576, 11.643], [-7.667, 0.0, 11.643], [-2.064, 0.511, 10.785], [-3.834, 6.64, 10.785], [-4.718, 3.065, 10.785], [-5.603, -0.511, 10.785], [-6.488, -4.086, 10.785], [-2.949, -3.065, 10.785], [-7.372, 5.619, 10.785], [-8.257, 2.043, 10.785], [-9.142, -1.532, 10.785], [-1.18, 4.086, 10.785], [-7.372, -7.662, 10.785], [-11.796, 1.022, 10.785], [0.0, 0.0, 9.924], [-1.769, 6.129, 9.924], [-2.654, 2.554, 9.924], [-3.539, -1.022, 9.924], [-4.424, -4.597, 9.924], [-4.424, 8.683, 9.924], [-5.308, 5.108, 9.924], [-6.193, 1.532, 9.924], [-7.078, -2.043, 9.924], [-7.962, -5.619, 9.924], [-8.847, 4.086, 9.924], [-9.732, 0.511, 9.924], [-8.257, 2.043, 8.47], [-6.488, -4.086, 8.47], [-10.911, 4.597, 8.47], [-2.949, 10.216, 8.47], [-3.834, 6.64, 8.47], [-9.142, -1.532, 8.47], [-1.18, 4.086, 8.47], [-2.064, 0.511, 8.47], [-2.949, -3.065, 8.47], [-7.372, 5.619, 8.47], [-4.718, 3.065, 8.47], [-5.603, -0.511, 8.47], [0.0, 0.0, 7.618], [-1.769, 6.129, 7.618], [-2.654, 2.554, 7.618], [-3.539, -1.022, 7.618], [-4.424, -4.597, 7.618], [-4.424, 8.683, 7.618], [-5.308, 5.108, 7.618], [-6.193, 1.532, 7.618], [-7.078, -2.043, 7.618], [-7.962, -5.619, 7.618], [-8.847, 4.086, 7.618], [-9.732, 0.511, 7.618], [-10.322, 2.554, 6.9], [-8.552, -3.576, 6.9], [-9.437, -7.151, 6.9], [-5.013, 10.726, 6.9], [-5.898, 7.151, 6.9], [-11.206, -1.022, 6.9], [-3.244, 4.597, 6.9], [-4.129, 1.022, 6.9], [-5.013, -2.554, 6.9], [-5.898, -6.129, 6.9], [-6.783, 3.576, 6.9], [-7.667, 0.0, 6.9]]}}, {"contact_thickness": "12 planes", "contact_strains": [-0.0184, -0.0184], "area_A2": 140.99, "weight": 0.5, "values": {"electron_barrier_eV": 1.038, "hole_barrier_eV": 0.338, "work_function_of_slab_underside_eV": 5.231, "vacuum_level_change_on_adding_sheet_eV": -0.494, "rigid_work_of_separation_J_per_m2": 0.429, "spacing_between_outer_planes_A": 3.157}, "largest_force_eV_per_A": 0.013, "structure_from_learned_potential": {"cell_A": [[-3.539, 12.259, 0.0], [-8.847, -9.194, 0.0], [0.0, 0.0, 31.618]], "symbols": ["Mo", "Te", "Te", "Mo", "Te", "Te", "Mo", "Te", "Te", "Mo", "Te", "Te", "Mo", "Te", "Te", "Mo", "Te", "Te", "Mo", "Te", "Te", "Mo", "Te", "Te", "Mo", "Te", "Te", "Mo", "Te", "Te", "Mo", "Te", "Te", "Mo", "Te", "Te", "Mo", "Te", "Te", "Si", "Si", "Si", "Si", "Si", "Si", "Si", "Si", "Si", "Si", "Si", "Si", "Co", "Co", "Co", "Co", "Co", "Co", "Co", "Co", "Co", "Co", "Co", "Co", "Si", "Si", "Si", "Si", "Si", "Si", "Si", "Si", "Si", "Si", "Si", "Si", "Si", "Si", "Si", "Si", "Si", "Si", "Si", "Si", "Si", "Si", "Si", "Si", "Co", "Co", "Co", "Co", "Co", "Co", "Co", "Co", "Co", "Co", "Co", "Co", "Si", "Si", "Si", "Si", "Si", "Si", "Si", "Si", "Si", "Si", "Si", "Si", "Si", "Si", "Si", "Si", "Si", "Si", "Si", "Si", "Si", "Si", "Si", "Si", "Co", "Co", "Co", "Co", "Co", "Co", "Co", "Co", "Co", "Co", "Co", "Co", "Si", "Si", "Si", "Si", "Si", "Si", "Si", "Si", "Si", "Si", "Si", "Si", "Si", "Si", "Si", "Si", "Si", "Si", "Si", "Si", "Si", "Si", "Si", "Si", "Co", "Co", "Co", "Co", "Co", "Co", "Co", "Co", "Co", "Co", "Co", "Co", "Si", "Si", "Si", "Si", "Si", "Si", "Si", "Si", "Si", "Si", "Si", "Si"], "positions_A": [[-18.035, -4.548, 22.826], [-18.033, -2.506, 24.616], [-18.02, -2.507, 21.027], [-19.8, -1.485, 22.81], [-19.8, 0.558, 24.598], [-19.787, 0.555, 21.0], [-21.569, 1.577, 22.794], [-21.571, 3.614, 24.597], [-21.57, 3.629, 20.999], [-16.255, -1.487, 22.829], [-16.256, 0.559, 24.612], [-16.245, 0.553, 21.017], [-18.024, 1.577, 22.808], [-18.032, 3.616, 24.605], [-18.025, 3.622, 21.005], [-19.802, 4.642, 22.81], [-19.803, 6.678, 24.616], [-19.804, 6.692, 21.024], [-14.485, 1.581, 22.815], [-14.49, 3.618, 24.612], [-14.49, 3.618, 21.004], [-16.259, 4.635, 22.814], [-16.257, 6.677, 24.612], [-16.266, 6.674, 21.015], [-18.032, 7.702, 22.828], [-18.023, 9.746, 24.618], [-18.031, 9.74, 21.027], [-10.955, 1.582, 22.807], [-10.958, 3.617, 24.61], [-10.958, 3.631, 21.013], [-12.729, 4.644, 22.814], [-12.722, 6.685, 24.605], [-12.721, 6.682, 21.004], [-14.495, 7.7, 22.809], [-14.484, 9.746, 24.599], [-14.496, 9.741, 21.002], [-16.26, 10.768, 22.813], [-16.256, 12.811, 24.606], [-16.261, 12.812, 21.006], [-0.0, -0.009, 17.689], [-1.765, 6.129, 17.695], [-2.648, 2.556, 17.687], [-3.546, -1.02, 17.687], [-4.43, -4.596, 17.673], [-4.424, 8.684, 17.686], [-5.302, 5.108, 17.673], [-6.192, 1.528, 17.687], [-7.082, -2.043, 17.695], [-7.965, -5.623, 17.688], [-8.847, 4.076, 17.676], [-9.733, 0.503, 17.695], [-4.125, 1.023, 17.037], [-5.903, 7.154, 17.029], [-6.774, 3.572, 17.029], [-7.667, -0.006, 17.042], [-8.555, -3.581, 17.04], [-5.024, -2.556, 17.032], [-5.902, -6.142, 17.029], [-10.319, 2.54, 17.034], [-11.207, -1.022, 17.04], [-3.237, 4.601, 17.031], [-9.435, -7.162, 17.036], [-1.482, -1.534, 17.037], [-2.065, 0.508, 16.21], [-3.832, 6.643, 16.213], [-4.709, 3.063, 16.211], [-5.603, -0.51, 16.212], [-6.494, -4.093, 16.213], [-2.956, -3.061, 16.211], [-7.372, 5.614, 16.213], [-8.253, 2.035, 16.213], [-9.142, -1.536, 16.215], [-1.176, 4.079, 16.211], [-7.375, -7.674, 16.211], [-11.8, 1.018, 16.212], [-10.322, 2.554, 14.734], [-8.552, -3.576, 14.734], [-9.437, -7.151, 14.734], [-5.013, 10.726, 14.734], [-5.898, 7.151, 14.734], [-11.206, -1.022, 14.734], [-3.244, 4.597, 14.734], [-4.129, 1.022, 14.734], [-5.013, -2.554, 14.734], [-5.898, -6.129, 14.734], [-6.783, 3.576, 14.734], [-7.667, 0.0, 14.734], [-2.064, 0.511, 13.914], [-3.834, 6.64, 13.914], [-4.718, 3.065, 13.914], [-5.603, -0.511, 13.914], [-6.488, -4.086, 13.914], [-2.949, -3.065, 13.914], [-7.372, 5.619, 13.914], [-8.257, 2.043, 13.914], [-9.142, -1.532, 13.914], [-1.18, 4.086, 13.914], [-7.372, -7.662, 13.914], [-11.796, 1.022, 13.914], [0.0, 0.0, 13.097], [-1.769, 6.129, 13.097], [-2.654, 2.554, 13.097], [-3.539, -1.022, 13.097], [-4.424, -4.597, 13.097], [-4.424, 8.683, 13.097], [-5.308, 5.108, 13.097], [-6.193, 1.532, 13.097], [-7.078, -2.043, 13.097], [-7.962, -5.619, 13.097], [-8.847, 4.086, 13.097], [-9.732, 0.511, 13.097], [-8.257, 2.043, 11.609], [-6.488, -4.086, 11.609], [-10.911, 4.597, 11.609], [-2.949, 10.216, 11.609], [-3.834, 6.64, 11.609], [-9.142, -1.532, 11.609], [-1.18, 4.086, 11.609], [-2.064, 0.511, 11.609], [-2.949, -3.065, 11.609], [-7.372, 5.619, 11.609], [-4.718, 3.065, 11.609], [-5.603, -0.511, 11.609], [0.0, 0.0, 10.79], [-1.769, 6.129, 10.79], [-2.654, 2.554, 10.79], [-3.539, -1.022, 10.79], [-4.424, -4.597, 10.79], [-4.424, 8.683, 10.79], [-5.308, 5.108, 10.79], [-6.193, 1.532, 10.79], [-7.078, -2.043, 10.79], [-7.962, -5.619, 10.79], [-8.847, 4.086, 10.79], [-9.732, 0.511, 10.79], [-10.322, 2.554, 9.969], [-8.552, -3.576, 9.969], [-9.437, -7.151, 9.969], [-5.013, 10.726, 9.969], [-5.898, 7.151, 9.969], [-11.206, -1.022, 9.969], [-3.244, 4.597, 9.969], [-4.129, 1.022, 9.969], [-5.013, -2.554, 9.969], [-5.898, -6.129, 9.969], [-6.783, 3.576, 9.969], [-7.667, 0.0, 9.969], [-6.193, 1.532, 8.484], [-7.962, 7.662, 8.484], [-8.847, 4.086, 8.484], [-9.732, 0.511, 8.484], [-10.616, -3.065, 8.484], [-7.078, -2.043, 8.484], [-7.962, -5.619, 8.484], [-8.847, -9.194, 8.484], [-4.424, 8.683, 8.484], [-5.308, 5.108, 8.484], [-2.654, 2.554, 8.484], [-3.539, -1.022, 8.484], [-10.322, 2.554, 7.651], [-8.552, -3.576, 7.651], [-9.437, -7.151, 7.651], [-5.013, 10.726, 7.651], [-5.898, 7.151, 7.651], [-11.206, -1.022, 7.651], [-3.244, 4.597, 7.651], [-4.129, 1.022, 7.651], [-5.013, -2.554, 7.651], [-5.898, -6.129, 7.651], [-6.783, 3.576, 7.651], [-7.667, 0.0, 7.651], [-8.257, 2.043, 7.0], [-6.488, -4.086, 7.0], [-10.911, 4.597, 7.0], [-2.949, 10.216, 7.0], [-3.834, 6.64, 7.0], [-9.142, -1.532, 7.0], [-1.18, 4.086, 7.0], [-2.064, 0.511, 7.0], [-2.949, -3.065, 7.0], [-7.372, 5.619, 7.0], [-4.718, 3.065, 7.0], [-5.603, -0.511, 7.0]]}, "structure_after_dft": {"cell_A": [[-3.539, 12.259, 0.0], [-8.847, -9.194, 0.0], [0.0, 0.0, 31.618]], "symbols": ["Mo", "Te", "Te", "Mo", "Te", "Te", "Mo", "Te", "Te", "Mo", "Te", "Te", "Mo", "Te", "Te", "Mo", "Te", "Te", "Mo", "Te", "Te", "Mo", "Te", "Te", "Mo", "Te", "Te", "Mo", "Te", "Te", "Mo", "Te", "Te", "Mo", "Te", "Te", "Mo", "Te", "Te", "Si", "Si", "Si", "Si", "Si", "Si", "Si", "Si", "Si", "Si", "Si", "Si", "Co", "Co", "Co", "Co", "Co", "Co", "Co", "Co", "Co", "Co", "Co", "Co", "Si", "Si", "Si", "Si", "Si", "Si", "Si", "Si", "Si", "Si", "Si", "Si", "Si", "Si", "Si", "Si", "Si", "Si", "Si", "Si", "Si", "Si", "Si", "Si", "Co", "Co", "Co", "Co", "Co", "Co", "Co", "Co", "Co", "Co", "Co", "Co", "Si", "Si", "Si", "Si", "Si", "Si", "Si", "Si", "Si", "Si", "Si", "Si", "Si", "Si", "Si", "Si", "Si", "Si", "Si", "Si", "Si", "Si", "Si", "Si", "Co", "Co", "Co", "Co", "Co", "Co", "Co", "Co", "Co", "Co", "Co", "Co", "Si", "Si", "Si", "Si", "Si", "Si", "Si", "Si", "Si", "Si", "Si", "Si", "Si", "Si", "Si", "Si", "Si", "Si", "Si", "Si", "Si", "Si", "Si", "Si", "Co", "Co", "Co", "Co", "Co", "Co", "Co", "Co", "Co", "Co", "Co", "Co", "Si", "Si", "Si", "Si", "Si", "Si", "Si", "Si", "Si", "Si", "Si", "Si"], "positions_A": [[-18.036, -4.543, 22.73], [-18.037, -2.498, 24.516], [-18.015, -2.505, 20.932], [-19.802, -1.487, 22.704], [-19.802, 0.564, 24.482], [-19.777, 0.554, 20.903], [-21.569, 1.577, 22.675], [-21.573, 3.614, 24.481], [-21.58, 3.639, 20.902], [-16.251, -1.486, 22.732], [-16.253, 0.565, 24.51], [-16.231, 0.548, 20.913], [-18.014, 1.573, 22.699], [-18.033, 3.613, 24.497], [-18.02, 3.622, 20.904], [-19.799, 4.641, 22.701], [-19.807, 6.674, 24.515], [-19.81, 6.7, 20.931], [-14.481, 1.582, 22.711], [-14.49, 3.62, 24.509], [-14.489, 3.62, 20.896], [-16.259, 4.631, 22.71], [-16.258, 6.673, 24.51], [-16.28, 6.665, 20.912], [-18.034, 7.698, 22.732], [-18.018, 9.749, 24.518], [-18.035, 9.735, 20.934], [-10.956, 1.592, 22.698], [-10.963, 3.623, 24.509], [-10.961, 3.648, 20.91], [-12.73, 4.647, 22.71], [-12.727, 6.691, 24.499], [-12.728, 6.678, 20.903], [-14.503, 7.694, 22.701], [-14.482, 9.748, 24.484], [-14.504, 9.728, 20.904], [-16.259, 10.771, 22.706], [-16.251, 12.816, 24.499], [-16.264, 12.819, 20.905], [-0.002, -0.006, 17.761], [-1.763, 6.14, 17.777], [-2.646, 2.555, 17.761], [-3.545, -1.015, 17.76], [-4.436, -4.586, 17.723], [-4.415, 8.7, 17.75], [-5.292, 5.109, 17.724], [-6.185, 1.517, 17.755], [-7.091, -2.043, 17.779], [-7.979, -5.62, 17.752], [-8.852, 4.069, 17.728], [-9.725, 0.502, 17.781], [-4.12, 1.032, 17.039], [-5.902, 7.165, 17.044], [-6.768, 3.571, 17.043], [-7.665, -0.004, 17.04], [-8.557, -3.577, 17.04], [-5.035, -2.543, 17.04], [-5.907, -6.143, 17.043], [-10.322, 2.531, 17.04], [-11.204, -1.014, 17.04], [-3.223, 4.609, 17.039], [-9.434, -7.164, 17.039], [-1.489, -1.527, 17.039], [-2.065, 0.512, 16.233], [-3.83, 6.648, 16.242], [-4.701, 3.069, 16.238], [-5.599, -0.5, 16.238], [-6.496, -4.09, 16.242], [-2.962, -3.052, 16.239], [-7.372, 5.617, 16.244], [-8.252, 2.037, 16.242], [-9.142, -1.533, 16.244], [-1.173, 4.076, 16.238], [-7.378, -7.679, 16.238], [-11.808, 1.022, 16.238], [-10.322, 2.554, 14.745], [-8.552, -3.576, 14.745], [-9.437, -7.151, 14.745], [-5.013, 10.726, 14.745], [-5.898, 7.151, 14.745], [-11.206, -1.022, 14.745], [-3.244, 4.597, 14.745], [-4.129, 1.022, 14.745], [-5.013, -2.554, 14.745], [-5.898, -6.129, 14.745], [-6.783, 3.576, 14.745], [-7.667, 0.0, 14.745], [-2.064, 0.511, 13.935], [-3.834, 6.64, 13.935], [-4.718, 3.065, 13.935], [-5.603, -0.511, 13.935], [-6.488, -4.086, 13.935], [-2.949, -3.065, 13.935], [-7.372, 5.619, 13.935], [-8.257, 2.043, 13.935], [-9.142, -1.532, 13.935], [-1.18, 4.086, 13.935], [-7.372, -7.662, 13.935], [-11.796, 1.022, 13.935], [0.0, 0.0, 13.137], [-1.769, 6.129, 13.137], [-2.654, 2.554, 13.137], [-3.539, -1.022, 13.137], [-4.424, -4.597, 13.137], [-4.424, 8.683, 13.137], [-5.308, 5.108, 13.137], [-6.193, 1.532, 13.137], [-7.078, -2.043, 13.137], [-7.962, -5.619, 13.137], [-8.847, 4.086, 13.137], [-9.732, 0.511, 13.137], [-8.257, 2.043, 11.63], [-6.488, -4.086, 11.63], [-10.911, 4.597, 11.63], [-2.949, 10.216, 11.63], [-3.834, 6.64, 11.63], [-9.142, -1.532, 11.63], [-1.18, 4.086, 11.63], [-2.064, 0.511, 11.63], [-2.949, -3.065, 11.63], [-7.372, 5.619, 11.63], [-4.718, 3.065, 11.63], [-5.603, -0.511, 11.63], [0.0, 0.0, 10.834], [-1.769, 6.129, 10.834], [-2.654, 2.554, 10.834], [-3.539, -1.022, 10.834], [-4.424, -4.597, 10.834], [-4.424, 8.683, 10.834], [-5.308, 5.108, 10.834], [-6.193, 1.532, 10.834], [-7.078, -2.043, 10.834], [-7.962, -5.619, 10.834], [-8.847, 4.086, 10.834], [-9.732, 0.511, 10.834], [-10.322, 2.554, 10.012], [-8.552, -3.576, 10.012], [-9.437, -7.151, 10.012], [-5.013, 10.726, 10.012], [-5.898, 7.151, 10.012], [-11.206, -1.022, 10.012], [-3.244, 4.597, 10.012], [-4.129, 1.022, 10.012], [-5.013, -2.554, 10.012], [-5.898, -6.129, 10.012], [-6.783, 3.576, 10.012], [-7.667, 0.0, 10.012], [-6.193, 1.532, 8.528], [-7.962, 7.662, 8.528], [-8.847, 4.086, 8.528], [-9.732, 0.511, 8.528], [-10.616, -3.065, 8.528], [-7.078, -2.043, 8.528], [-7.962, -5.619, 8.528], [-8.847, -9.194, 8.528], [-4.424, 8.683, 8.528], [-5.308, 5.108, 8.528], [-2.654, 2.554, 8.528], [-3.539, -1.022, 8.528], [-10.322, 2.554, 7.712], [-8.552, -3.576, 7.712], [-9.437, -7.151, 7.712], [-5.013, 10.726, 7.712], [-5.898, 7.151, 7.712], [-11.206, -1.022, 7.712], [-3.244, 4.597, 7.712], [-4.129, 1.022, 7.712], [-5.013, -2.554, 7.712], [-5.898, -6.129, 7.712], [-6.783, 3.576, 7.712], [-7.667, 0.0, 7.712], [-8.257, 2.043, 7.0], [-6.488, -4.086, 7.0], [-10.911, 4.597, 7.0], [-2.949, 10.216, 7.0], [-3.834, 6.64, 7.0], [-9.142, -1.532, 7.0], [-1.18, 4.086, 7.0], [-2.064, 0.511, 7.0], [-2.949, -3.065, 7.0], [-7.372, 5.619, 7.0], [-4.718, 3.065, 7.0], [-5.603, -0.511, 7.0]]}}], "run_times": ["starting structure from the learned potential PET-MAD, 2 runs (147 to 183 atoms): 58 to 103 s each on 16 vCPUs (AMD EPYC).", "r²SCAN+rVV10 relaxation in our DFT code, 2 runs (147 to 183 atoms): 802 to 860 s each on 60 vCPUs (AMD EPYC).", "r²SCAN+rVV10 single point in our DFT code, 2 runs (147 to 183 atoms): 197 to 394 s each on 60 vCPUs (AMD EPYC).", "r²SCAN+rVV10 single points on the whole and its two parts in our DFT code, 2 runs (147 to 183 atoms): 215 to 290 s each on 60 vCPUs (AMD EPYC)."]}